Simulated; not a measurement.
{"formula": "AgMnV2O7", "space_group": "C2", "property": "infrared spectrum", "method": {"name": "r²SCAN+U (U = 1.7 eV on Mn and 1 eV on V), from the harmonic vibrations at Γ and the Born charges, with those charges from Berry phases, and with the electronic permittivity in HSE06", "program": "dft", "known_error": "In our tests of r²SCAN on 200 measured infrared and Raman lines of 41 crystals, half of the frequencies were within 1.6% and nine in ten within 7%, soft ones worst, but no intensity was compared with a measurement; none of those tests was on a magnet."}, "notes": ["In our tests HSE06's electronic permittivity was 5% below the measured one in MnO, and 7 to 25% below PBEsol+U's in four oxides.", "By symmetry, the optical modes are 14A + 16B, seen in both Raman and infrared spectra.", "Only a few kinds of bond are examined in naming a mode's motion, so it may also stretch others.", "The lines are at their harmonic, transverse frequencies. Stability away from Γ wasn't calculated. Intensities are areas, averaged over directions and for a mole of the formula as it's written. A relative one has the largest as 100. Brackets give the direction of the field that is absorbed. Only the main shares of the kinetic energy are given.", "The remaining notes are on the crystal's structure and ground state.", "In our tests on oxides, the gap in r²SCAN with a U missed measured ones by 0.5 eV on average, and was about as often too wide as too narrow.", "r²SCAN+U can choose the wrong magnetic order, or give one to a crystal that really has none."], "structure": {"cell": {"a": 7.399, "b": 8.299, "c": 4.862, "beta": 106.3}, "sites": [["Ag", "2a", 0, 0, 0], ["Mn", "2a", 0, 0.3985, 0], ["V", "4c", 0.2032, 0.7388, 0.4173], ["O", "2b", 0, 0.8189, 0.5], ["O", "4c", 0.1216, 0.2264, 0.2638], ["O", "4c", 0.1472, 0.5561, 0.257], ["O", "4c", 0.2299, 0.3659, 0.802]], "relaxed_in": "r²SCAN+U (U = 1.7 eV on Mn and 1 eV on V)", "starting_structure": "a calculated one from the Open Quantum Materials Database"}, "values": {"infrared_active_lines": 30, "strongest_line_cm-1": 751, "its_intensity_km_per_mol": 3777, "total_intensity_km_per_mol": 14183, "highest_polar_longitudinal_frequency_cm-1": 973, "lines": [{"frequency_cm-1": 23, "symmetry": "B (⊥ b)", "relative_intensity": 0, "raman_active": true, "kinetic_energy": "Ag 71%"}, {"frequency_cm-1": 86, "symmetry": "A (∥ b)", "relative_intensity": 0, "raman_active": true, "kinetic_energy": "O 51%, Ag 37%"}, {"frequency_cm-1": 101, "symmetry": "B (⊥ b)", "relative_intensity": 0, "raman_active": true, "kinetic_energy": "Ag 47%, O 27%, Mn 15%"}, {"frequency_cm-1": 118, "symmetry": "A (∥ b)", "relative_intensity": 0, "raman_active": true, "kinetic_energy": "O 70%, V 16%", "motion": "bends V₂O₇ groups"}, {"frequency_cm-1": 139, "symmetry": "B (⊥ b)", "relative_intensity": 0, "raman_active": true, "kinetic_energy": "O 76%, V 16%", "motion": "turns V₂O₇ groups"}, {"frequency_cm-1": 156, "symmetry": "B (⊥ b)", "relative_intensity": 0, "raman_active": true, "kinetic_energy": "O 84%", "motion": "bends V₂O₇ groups"}, {"frequency_cm-1": 176, "symmetry": "B (⊥ b)", "relative_intensity": 12, "raman_active": true, "kinetic_energy": "Mn 78%", "motion": "stretches Mn–O"}, {"frequency_cm-1": 191, "symmetry": "A (∥ b)", "relative_intensity": 0, "raman_active": true, "kinetic_energy": "O 63%, V 20%, Ag 16%"}, {"frequency_cm-1": 205, "symmetry": "A (∥ b)", "relative_intensity": 1, "raman_active": true, "kinetic_energy": "O 45%, V 33%, Mn 22%"}, {"frequency_cm-1": 230, "symmetry": "B (⊥ b)", "relative_intensity": 3, "raman_active": true, "kinetic_energy": "O 49%, V 33%"}, {"frequency_cm-1": 265, "symmetry": "B (⊥ b)", "relative_intensity": 2, "raman_active": true, "kinetic_energy": "O 80%, V 17%", "motion": "bends V₂O₇ groups"}, {"frequency_cm-1": 281, "symmetry": "A (∥ b)", "relative_intensity": 1, "raman_active": true, "kinetic_energy": "O 82%", "motion": "bends V₂O₇ groups"}, {"frequency_cm-1": 306, "symmetry": "B (⊥ b)", "relative_intensity": 2, "raman_active": true, "kinetic_energy": "O 80%, V 16%", "motion": "bends V₂O₇ groups"}, {"frequency_cm-1": 318, "symmetry": "B (⊥ b)", "relative_intensity": 3, "raman_active": true, "kinetic_energy": "O 91%", "motion": "bends V₂O₇ groups"}, {"frequency_cm-1": 323, "symmetry": "A (∥ b)", "relative_intensity": 0, "raman_active": true, "kinetic_energy": "O 66%, V 27%", "motion": "bends V₂O₇ groups"}, {"frequency_cm-1": 339, "symmetry": "A (∥ b)", "relative_intensity": 0, "raman_active": true, "kinetic_energy": "O 86%", "motion": "bends V₂O₇ groups"}, {"frequency_cm-1": 356, "symmetry": "A (∥ b)", "relative_intensity": 4, "raman_active": true, "kinetic_energy": "O 74%, Mn 18%", "motion": "bends V₂O₇ groups"}, {"frequency_cm-1": 370, "symmetry": "B (⊥ b)", "relative_intensity": 2, "raman_active": true, "kinetic_energy": "O 95%", "motion": "bends V₂O₇ groups"}, {"frequency_cm-1": 382, "symmetry": "B (⊥ b)", "relative_intensity": 19, "raman_active": true, "kinetic_energy": "O 56%, Mn 33%", "motion": "stretches Mn–O"}, {"frequency_cm-1": 383, "symmetry": "B (⊥ b)", "relative_intensity": 7, "raman_active": true, "kinetic_energy": "O 75%, Mn 15%", "motion": "bends V₂O₇ groups"}, {"frequency_cm-1": 384, "symmetry": "A (∥ b)", "relative_intensity": 4, "raman_active": true, "kinetic_energy": "O 69%, V 17%", "motion": "bends V₂O₇ groups"}, {"frequency_cm-1": 439, "symmetry": "A (∥ b)", "relative_intensity": 4, "raman_active": true, "kinetic_energy": "O 88%", "motion": "bends V₂O₇ groups"}, {"frequency_cm-1": 536, "symmetry": "A (∥ b)", "relative_intensity": 0, "raman_active": true, "kinetic_energy": "O 52%, V 48%", "motion": "stretches V–O symmetrically"}, {"frequency_cm-1": 660, "symmetry": "B (⊥ b)", "relative_intensity": 72, "raman_active": true, "kinetic_energy": "O 73%, V 27%", "motion": "stretches V–O"}, {"frequency_cm-1": 751, "symmetry": "B (⊥ b)", "relative_intensity": 100, "raman_active": true, "kinetic_energy": "O 65%, V 34%", "motion": "stretches V–O antisymmetrically"}, {"frequency_cm-1": 766, "symmetry": "A (∥ b)", "relative_intensity": 35, "raman_active": true, "kinetic_energy": "O 68%, V 32%", "motion": "stretches V–O antisymmetrically"}, {"frequency_cm-1": 808, "symmetry": "A (∥ b)", "relative_intensity": 70, "raman_active": true, "kinetic_energy": "O 67%, V 33%", "motion": "stretches V–O antisymmetrically"}, {"frequency_cm-1": 835, "symmetry": "B (⊥ b)", "relative_intensity": 22, "raman_active": true, "kinetic_energy": "O 71%, V 28%", "motion": "stretches V–O antisymmetrically"}, {"frequency_cm-1": 881, "symmetry": "B (⊥ b)", "relative_intensity": 7, "raman_active": true, "kinetic_energy": "O 93%", "motion": "stretches V–O"}, {"frequency_cm-1": 896, "symmetry": "A (∥ b)", "relative_intensity": 2, "raman_active": true, "kinetic_energy": "O 90%", "motion": "stretches V–O symmetrically"}]}, "ground_state": {"method": "r²SCAN+U", "program": "dft", "energy_above_hull_meV_per_atom": 10, "magnetic_order": "ferromagnetic"}, "notes_on_the_results": {"notes": ["The Born charges, as means over directions and each element's atoms, are 1.15 for Ag, 4.40 for Mn, 4.66 for V and −2.12 for O. A line's dipole needn't follow from the mean Born charges, since their principal values run from 3.63 to 5.42 for Mn and from −5.39 to −0.59 for O."]}, "run_times": {"this_property": ["r²SCAN+U finite-difference Γ-point phonons with their ground state, 2 runs (11 atoms, spin-polarised): 12 min (288 k-points) and 49 min (1,080 k-points) on 16 vCPUs (Intel Xeon).", "r²SCAN+U single point with Berry-phase polarisation, 34 runs (11 atoms, 392 k-points, spin-polarised): 19 to 99 s each on 16 vCPUs, summing to 30 min.", "HSE06 single point (11 atoms, 60 k-points, spin-polarised): 1.7 min on 16 vCPUs (AMD EPYC).", "HSE06 DFPT permittivity and Born charges with their ground state (11 atoms, 60 k-points, further k-points of its own for the field's response, spin-polarised): 2.5 min on 32 vCPUs (AMD EPYC).", "Together these used 26 vCPU-hours."]}}